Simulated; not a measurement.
{"formula": "KCl", "space_group": "Fm-3m", "property": "relaxed structure and ground state", "method": {"name": "r²SCANh", "program": "dft", "in_general": "The crystal is relaxed with density functional theory in a plane-wave PAW code, using r²SCANh, a hybrid of r²SCAN with a tenth of exact exchange, with spin. DFT starts from a learned potential's guess (PET-MAD or PET-OMat) where that lies near the starting structure, and from the starting structure too where the guess goes far. A few collinear magnetic orders are tried wherever a moment survives, and the relaxation keeps the starting symmetry unless such an order lowers it. All this is at 0 K, for perfectly ordered crystals, without zero-point energy, spin–orbit coupling, a Hubbard U or long-range dispersion forces. Here r²SCAN relaxes each crystal first and searches its magnetic orders. r²SCANh then relaxes it again on a coarser k-mesh, and its energy is corrected to the usual mesh by the change that r²SCAN shows between the two. That leaves an error of about 2 meV per atom in an insulator, and up to 20 in a metal. Where both functionals give a crystal no moments and a gap of over 0.15 eV, and r²SCAN shows that the coarser mesh displaces its structure, that is corrected in the same way."}, "structure": {"cell": {"a": 6.291}, "sites": [["K", "4a", 0, 0, 0], ["Cl", "4b", 0.5, 0.5, 0.5]], "relaxed_in": "r²SCANh", "starting_structure": "a measured one from the Crystallography Open Database", "before_relaxation": {"space_group": "Fm-3m", "cell": {"a": 6.288}, "sites": [["K", "4a", 0, 0, 0], ["Cl", "4b", 0.5, 0.5, 0.5]]}}, "values": {"volume_Å3_per_atom": 31.12, "density_g_per_cm3": 1.99, "formation_energy_eV_per_atom": -2.248, "band_gap_eV": 6.52, "least_direct_gap_eV": 6.52, "magnetic_order": "none"}, "measured": ["Measured at 298 K: a = 6.288 Å (Walker et al., American Mineralogist 89, 204, 2004; COD 9003112). The relaxed volume is 0.1% larger."], "notes_on_the_results": {"notes": ["Relaxed KCl: space group Fm-3m, 2 atoms in the primitive cell, 31.12 Å³ per atom, 1.99 g/cm³", "Neighbours: K has 6 Cl at 3.15 Å [KCl₆ octahedron]. Cl has 6 K at 3.15 Å.", "Formation energy: −2.248 eV per atom, from bcc K (space group Im-3m) and Cl₂ molecules.", "Magnetism: no moments.", "r²SCAN had relaxed the crystal to 31.12 Å³ per atom.", "Band gap (r²SCANh): 6.52 eV, direct, at Γ. On this structure r²SCAN's gap is 5.83 eV, and direct."]}, "run_times": {"this_calculation": ["r²SCAN single point, 3 runs (2 atoms): from 1 s (9×9×9 k-mesh) to 2 s (5×5×5 k-mesh, spin-polarised) on 4 vCPUs, summing to 4 s.", "r²SCAN relaxation (2 atoms, 5×5×5 k-mesh, 3 steps): 2 s on 4 vCPUs (Intel Xeon Platinum 8488C).", "r²SCANh relaxation (2 atoms, 4×4×4 k-mesh, 2 steps): 9 s on 16 vCPUs (Intel Xeon).", "r²SCAN single point with band energies, 2 runs (2 atoms, 5×5×5 k-mesh): 1 s (bands at 47 k-points) and 1 s (bands at 2 k-points) on 4 vCPUs.", "r²SCANh single point (2 atoms, 5×5×5 k-mesh): 7 s on 16 vCPUs (Intel Xeon).", "Together these used 4.8 vCPU-minutes."]}}